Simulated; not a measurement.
{"title": "Co-reactant's ligand exchange, on β-Si₃N₄(0001) with 6.0 NH₂ and 6.0 NH per nm²: first SiCl₄ binds at N–H and loses Cl as HCl; and in this step N₂H₄ replaces the grafted group's Cl with NHNH₂, releasing HCl", "sort": "co-reactant's ligand exchange", "process": "Steps of this sort occur in a co-reactant's half-cycle of atomic layer deposition. These molecules and this surface are one of many combinations that were calculated for comparison, and need not be a working process.", "equation": "N–SiCl₃* + N₂H₄ → N–SiCl₂(NHNH₂)* + HCl", "notation": "A star marks what is bound to the surface. The atoms before a grafted atom count the surface's hydrogens that its ligands have taken, and it may be bonded to more.", "surface": "β-Si₃N₄(0001) with 6.0 NH₂ and 6.0 NH per nm², carrying the product of N–H* + SiCl₄ → N–SiCl₃* + HCl. Its Si atom is bonded to one NH of the face's own", "molecules": ["SiCl₄, silicon tetrachloride", "N₂H₄, hydrazine", "HCl, hydrogen chloride"], "series": [{"series": "on several surfaces: first SiCl₄ binds at X–H and loses Cl as HCl; and in this step N₂H₄ replaces the grafted group's Cl with NHNH₂, releasing HCl", "what_changes": "the surface", "here": "β-Si₃N₄(0001) with 6.0 NH₂ and 6.0 NH per nm²"}, {"series": "on β-Si₃N₄(0001) with 6.0 NH₂ and 6.0 NH per nm²: first MCl₄ binds at N–H and loses Cl as HCl; and in this step N₂H₄ replaces the grafted group's Cl with NHNH₂, releasing HCl", "what_changes": "the central atom M", "here": "Si"}, {"series": "on β-Si₃N₄(0001) with 6.0 NH₂ and 6.0 NH per nm²: first a precursor of Si binds at N–H and loses Cl as HCl; and in this step N₂H₄ replaces the grafted group's Cl with NHNH₂, releasing HCl", "what_changes": "the rest of the precursor", "here": "SiCl₄"}, {"series": "on β-Si₃N₄(0001) with 6.0 NH₂ and 6.0 NH per nm²: first SiCl₄ binds at N–H and loses Cl as HCl; and in this step HY replaces the grafted group's Cl with Y, releasing HCl", "what_changes": "the molecule HY", "here": "N₂H₄"}], "method": {"slab": "The slab was cut from the bulk crystal, with five atomic planes. Its lowest layers are held at the bulk's places, and their cut bonds are capped with H. Its top was annealed with the learned potential PET-MAD-S 1.6, and r²SCAN+rVV10 then chose among several forms. The cell has r²SCAN+rVV10's own lattice constants. The crystal's own narrow channels run straight through the slab, to its held back. For this record DFT relaxed all but the 60 held atoms of the slab's 162 (Si₄₆N₆₉H₄₄Cl₃), in a periodic cell of 13.16 by 13.16 Å at 120° (1.50 nm²) that is 25 Å high.", "dft": "Plane-wave PAW DFT in our DFT code, with a cutoff of 510 eV (around which the plane waves fade out), the Γ point alone, Gaussian smearing of 0.01 eV and a dipole correction. Each gas is one molecule in a box, at the same cutoff. Structures were converged on r²SCAN+rVV10's own forces, to 0.03 eV/Å unless a doubt says otherwise, by our optimiser, in which a learned potential only chooses the next point. Each energy is then a single point with a search for lower electronic states, magnetic ones included. The values in HSE06-D3(BJ), rev-vdW-DF2, RPBE and ωB97M-V are such single points on r²SCAN+rVV10's structures, and not those methods' own minima or saddles. RPBE has no dispersion term, so can put a state that dispersion binds, as it does a large adsorbed molecule, far too high.", "search": "Paths were searched with the potential PET-MAD (PET-MAD-S 1.6, learned from r²SCAN without spin), with D3(BJ) added. From 12 choices of reacting atoms it relaxed 224 poses with the bonds half made, tried to climb from 32 of them to saddles, and drove the bonds from 20 other starts, and found 32 paths, repeats included. The choices were of these sorts: at the grafted Si, with the molecule's hydrogen going straight to the Cl; at the grafted Si, with the proton brought to an NH bonded to two Si; at the grafted Si, with the proton brought to an NH₂ bonded to one Si. A second learned potential made 184 further searches for saddles and relaxed 200 poses of the adsorbed gas. The path that is given began as the second potential's proposal. 10 of the lowest paths were then tried in DFT. The record gives one that runs downhill from the gas if there is one, and otherwise the lowest, preferring those without side reactions. Each saddle has a negative curvature in DFT, and was followed down on both sides. A lower path, or another reaction altogether, may exist. Any barrier between the gas and the path's start wasn't searched for in DFT.", "clusters": "A value “on a cluster” is the slab's in ωB97M-V, plus the named method's less ωB97M-V's on H11Cl3N4Si2, which is cut from each structure around the reacting atoms, with H on its 4 cut bonds. A gas is its own cluster. Those runs are our DFT code's, all-electron and scalar-relativistic, with the functionals in x2c-TZVPPall with added diffuse functions, and with no counterpoise correction. CCSD(T) is on restricted Hartree–Fock orbitals, with a frozen core and frozen natural orbitals, in x2c-TZVPPall, and MP2 adds the step to x2c-QZVPPall with diffuse functions, without extrapolating. Whatever the cluster leaves out, such as most of a molecule's binding by dispersion, stays the hybrid's. As a test of the cut, the change from r²SCAN+rVV10 to ωB97M-V in the barrier differs by 0.01 eV between cluster and slab, or 1% of that value.", "zero_point_terms": "They are harmonic, from the vibrations of 12 atoms at and around the reacting bonds, with all the others held. Each is for r²SCAN+rVV10's own states, and needn't suit a method whose value is between others. ", "warnings": "The optimiser's points go through the program's interface for dynamics, which can warn of a trajectory's energy whenever the search jumps to an unrelated structure. A real change of electronic state at a given structure shows against its single point, and is then listed as a doubt."}, "known_errors": ["This sort of step missed our check against measurements. Against 4 measured apparent activation energies, of silanes with silica's OH and of water with Al–CH₃, with zero-point terms added, r²SCAN+rVV10 was off by 0.27 eV on average (31% of their mean size), and too low in 2. On the same structures the error was 0.26 eV (30%) in HSE06-D3(BJ), 0.28 eV (33%) in rev-vdW-DF2, 0.48 eV (56%) in RPBE. Of 5 differences over 0.3 eV between those cases, r²SCAN+rVV10 had the right sign in 3, and was off by 0.45 eV (55%) on average. One reference was measured in supercritical CO₂, and one is our slope through two measured rates. No barrier of a metal precursor, or on a nitride, was checked. As a rough test of energies, one molecule's ligand exchanges in r²SCAN+rVV10 released this share of a whole cycle's measured heat, which includes the film's condensation: 72% for Al₂O₃.", "In 97 random steps of this kind, searched with one potential, a second search with twice the tries found a path more than 0.1 eV lower, or one with no barrier, in 16, where barriers averaged 0.9 eV. Three slower ones hadn't ended, and neither search can find a mechanism that wasn't among its routes.", "On our structures, mostly of non-metals, VASP's single points repeated 133 of r²SCAN+rVV10's barriers to 0.008 eV on average (1% of their mean size), and 159 reaction energies to 0.012 eV (1%). A finer k-mesh moved such values by under 0.01 eV on average (under 1%), and by 0.17 eV at most.", "Energies are electronic ones, extrapolated to no smearing, with no zero-point, thermal or entropy terms and no spin–orbit coupling. They hold for this slab and coverage, and the slab's size wasn't varied for this case."], "doubts": ["Some of these results are doubtful; see the notes after them."], "reacting_bonds": {"site_and_mechanism": "at the grafted Si, with the molecule's hydrogen going straight to the Cl (as the search began, since a pair that it drew together doesn't meet on the path)", "bonds_to_form": ["Si159–N163"], "bonds_to_break": ["N163–H165", "Si159–Cl161"], "pairs_that_the_search_drew_together": ["H165–Cl161"]}, "outcome": "Two saddles were found on the path. The path's largest rise is from the path's end to the products apart.", "values": [{"quantity": "barrier", "definition": "The energy of saddle 1 less that of the adsorbed complex. It's the path's largest rise from a minimum to a later saddle. The path itself starts 0.18 eV above the latter, and no barrier between those two was calculated.", "eV": {"r²SCAN+rVV10": 0.71, "CCSD(T) on a cluster": 0.77, "HSE06-D3(BJ)": 0.72, "rev-vdW-DF2": 0.69, "RPBE": 0.61, "ωB97M-V": 0.71}, "agreement": "The slab's 4 methods with dispersion span 0.03 eV, or 4% of r²SCAN+rVV10's value.", "zero_point_term_to_add_eV": {"r²SCAN+rVV10": -0.06}}, {"quantity": "saddle's energy from the gas", "definition": "The energy of saddle 1 less that of the reactants apart. It's negative where the saddle lies below the gas's level.", "eV": {"r²SCAN+rVV10": 0.02, "CCSD(T) on a cluster": 0.17, "HSE06-D3(BJ)": 0.08, "rev-vdW-DF2": 0.07, "RPBE": 0.75, "ωB97M-V": 0.11}, "agreement": "The slab's 4 methods with dispersion agree on the sign, and span 0.09 eV.", "zero_point_term_to_add_eV": {"r²SCAN+rVV10": 0.08}}, {"quantity": "reverse barrier, with further reactions", "definition": "The energy of saddle 1 less that of the path's end. It's the largest such rise on the way back from the path's end. It isn't that of the equation as written, since other bonds have changed too (in the path's end, N143–H165 formed).", "eV": {"r²SCAN+rVV10": 0.89, "CCSD(T) on a cluster": 0.92, "HSE06-D3(BJ)": 0.92, "rev-vdW-DF2": 0.83, "RPBE": 0.85, "ωB97M-V": 0.89}, "agreement": "The slab's 4 methods with dispersion span 0.09 eV, or 10% of r²SCAN+rVV10's value.", "zero_point_term_to_add_eV": {"r²SCAN+rVV10": 0.01}}, {"quantity": "largest rise, with further reactions", "definition": "Each method's own largest rise from one state to a later one, between the reactants and the products, among the states that it calculated. In r²SCAN+rVV10 it's from the path's end to the products apart. It isn't that of the equation as written, since other bonds have changed too (in the path's end, N143–H165 formed).", "eV": {"r²SCAN+rVV10": 1.19, "CCSD(T) on a cluster": 1.01, "HSE06-D3(BJ)": 1.19, "rev-vdW-DF2": 1.07, "RPBE": 0.75, "ωB97M-V": 1.07}, "agreement": "The slab's 4 methods with dispersion span 0.12 eV, or 10% of r²SCAN+rVV10's value.", "zero_point_term_to_add_eV": {"r²SCAN+rVV10": -0.18}}, {"quantity": "adsorption energy", "definition": "The energy of the adsorbed complex less that of the reactants apart. It's negative where the gas binds. In that state Si159–N163 formed already, though none of the step's bonds has parted. Only places near the reacting sites were searched.", "eV": {"r²SCAN+rVV10": -0.69, "CCSD(T) on a cluster": -0.6, "HSE06-D3(BJ)": -0.63, "rev-vdW-DF2": -0.62, "RPBE": 0.14, "ωB97M-V": -0.6}, "agreement": "The slab's 4 methods with dispersion agree on the sign, and span 0.09 eV, or 13% of r²SCAN+rVV10's value. RPBE, without dispersion, has the opposite sign to r²SCAN+rVV10.", "zero_point_term_to_add_eV": {"r²SCAN+rVV10": 0.14}}, {"quantity": "reaction energy", "definition": "The energy of the products apart less that of the reactants apart. It's negative where the step releases energy. The surface after was relaxed from this path's end, and may not be in its lowest form.", "eV": {"r²SCAN+rVV10": 0.32, "CCSD(T) on a cluster": 0.26, "HSE06-D3(BJ)": 0.35, "rev-vdW-DF2": 0.31, "RPBE": 0.44, "ωB97M-V": 0.28}, "agreement": "The slab's 4 methods with dispersion agree on the sign, and span 0.07 eV, or 22% of r²SCAN+rVV10's value. RPBE, without dispersion, has the same sign as r²SCAN+rVV10.", "zero_point_term_to_add_eV": {"r²SCAN+rVV10": -0.11}}, {"quantity": "reaction energy to the lowest product found", "definition": "The same equation's energy, to the lowest product of a separate search over sites and conformers, which a learned potential proposed and DFT relaxed. No path to that product was calculated. This case's series take this value. Its route or site, before it relaxed: at the grafted Si, with the molecule's hydrogen going straight to the Cl. In it Si159 is bonded to N134, N163, Cl160 and Cl162; N163 is bonded to H166, N164 and Si159.", "eV": {"r²SCAN+rVV10": 0.15, "HSE06-D3(BJ)": 0.21, "rev-vdW-DF2": 0.16, "RPBE": 0.42, "ωB97M-V": 0.11}, "agreement": "The slab's 4 methods with dispersion agree on the sign, and span 0.10 eV, or 67% of r²SCAN+rVV10's value. RPBE, without dispersion, has the same sign as r²SCAN+rVV10."}, {"quantity": "reaction energy before anything leaves, with further reactions", "definition": "The energy of the path's end less that of the reactants apart. At the path's end the acid is a salt, with its proton on N143, 3.2 Å from the halide. It isn't that of the equation as written, since other bonds have changed too (in the path's end, N143–H165 formed).", "eV": {"r²SCAN+rVV10": -0.87, "CCSD(T) on a cluster": -0.76, "HSE06-D3(BJ)": -0.84, "rev-vdW-DF2": -0.76, "RPBE": -0.09, "ωB97M-V": -0.78}, "agreement": "The slab's 4 methods with dispersion agree on the sign, and span 0.11 eV, or 13% of r²SCAN+rVV10's value. RPBE, without dispersion, has the same sign as r²SCAN+rVV10.", "zero_point_term_to_add_eV": {"r²SCAN+rVV10": 0.07}}, {"quantity": "desorption energy of what leaves, with further reactions", "definition": "The energy of the products apart less that of the path's end. It includes the surface's relaxation afterwards, and no barrier to it was searched for. At the path's end the acid is a salt, with its proton on N143, 3.2 Å from the halide. It isn't that of the equation as written, since other bonds have changed too (in the path's end, N143–H165 formed).", "eV": {"r²SCAN+rVV10": 1.19, "CCSD(T) on a cluster": 1.01, "HSE06-D3(BJ)": 1.19, "rev-vdW-DF2": 1.07, "RPBE": 0.53, "ωB97M-V": 1.07}, "agreement": "The slab's 4 methods with dispersion agree on the sign, and span 0.12 eV, or 10% of r²SCAN+rVV10's value. RPBE, without dispersion, has the same sign as r²SCAN+rVV10.", "zero_point_term_to_add_eV": {"r²SCAN+rVV10": -0.18}}], "rate_constants": {"about": "log₁₀ of rates in s⁻¹ over one saddle at one site, by harmonic transition-state theory. Each takes its method's energies, and r²SCAN+rVV10's quantum vibrations of the atoms that the zero-point terms cover, with those under 50 cm⁻¹ raised to that. The spread is that of the methods with dispersion. It isn't the whole error, since tunnelling, other paths, anharmonic motion and the other atoms' entropy are left out. None is given where a barrier is too low for the theory, or from a molecule that the method binds by under 3kT. They haven't been checked against measurements, and aren't rates of growth or etching.", "tables": [{"of": "From the gas over saddle 1. It's for a free site and an ideal gas at 1 Torr, and holds while adsorbed molecules mostly desorb again. None is given where they would mostly fill the site. The products lie above this saddle, so the whole step can be far slower.", "rates": [{"celsius": 100, "log10_per_second": {"r²SCAN+rVV10": -0.6, "CCSD(T) on a cluster": -2.5, "HSE06-D3(BJ)": -1.4, "rev-vdW-DF2": -1.2, "RPBE": -10.4, "ωB97M-V": -1.8}, "spread_in_decades": 1.9}, {"celsius": 200, "log10_per_second": {"r²SCAN+rVV10": -0.3, "CCSD(T) on a cluster": -1.8, "HSE06-D3(BJ)": -1.0, "rev-vdW-DF2": -0.8, "RPBE": -8.1, "ωB97M-V": -1.2}, "spread_in_decades": 1.5}, {"celsius": 300, "log10_per_second": {"r²SCAN+rVV10": -0.1, "CCSD(T) on a cluster": -1.4, "HSE06-D3(BJ)": -0.6, "rev-vdW-DF2": -0.5, "RPBE": -6.5, "ωB97M-V": -0.9}, "spread_in_decades": 1.3}, {"celsius": 400, "log10_per_second": {"r²SCAN+rVV10": 0.1, "CCSD(T) on a cluster": -1.0, "HSE06-D3(BJ)": -0.4, "rev-vdW-DF2": -0.3, "RPBE": -5.4, "ωB97M-V": -0.6}, "spread_in_decades": 1.1}]}, {"of": "From the adsorbed complex over saddle 1. The molecule can desorb instead, so this doesn't rank gases by how readily they react. The products lie above this saddle, so the whole step can be far slower.", "rates": [{"celsius": 100, "log10_per_second": {"r²SCAN+rVV10": 4.3, "CCSD(T) on a cluster": 3.5, "HSE06-D3(BJ)": 4.2, "rev-vdW-DF2": 4.6, "RPBE": null, "ωB97M-V": 4.3}, "spread_in_decades": 1.1}, {"celsius": 200, "log10_per_second": {"r²SCAN+rVV10": 6.2, "CCSD(T) on a cluster": 5.6, "HSE06-D3(BJ)": 6.2, "rev-vdW-DF2": 6.5, "RPBE": null, "ωB97M-V": 6.2}, "spread_in_decades": 0.9}, {"celsius": 300, "log10_per_second": {"r²SCAN+rVV10": 7.5, "CCSD(T) on a cluster": 7.0, "HSE06-D3(BJ)": 7.4, "rev-vdW-DF2": 7.7, "RPBE": null, "ωB97M-V": 7.5}, "spread_in_decades": 0.7}, {"celsius": 400, "log10_per_second": {"r²SCAN+rVV10": 8.3, "CCSD(T) on a cluster": 7.9, "HSE06-D3(BJ)": 8.3, "rev-vdW-DF2": 8.5, "RPBE": null, "ωB97M-V": 8.4}, "spread_in_decades": 0.6}]}]}, "notes": ["Where two minima follow each other on the path, the saddle between them wasn't located. They can differ in conformation or in bonding."], "states": {"about": "All of these are r²SCAN+rVV10's, unless a key names another method. An atom's number is its place in the cell, and a bonded neighbour is any atom within about 1.3 times the sum of the covalent radii, which at a saddle can be a mere contact. Energies count from the surface before the step, with any arriving gas far away. An imaginary wavenumber is from DFT's curvature along a direction that the optimiser's model gave, so its size is a lower limit. Stiff vibrations are the harmonic ones above 1300 cm⁻¹, of the atoms around the reacting bonds alone. A slab's gap and edges are those of the whole thin slab at its k-points, surface states and underside included, so they aren't the material's own. Where a molecule has no bound empty level, its LUMO is a state of its box. The dipole is the whole cell's, and is positive where its positive end is on top.", "in_order": [{"state": "the surface before the step", "is": "a minimum", "lengths_Å": {"Si159–Cl161": 2.05}, "stiff_vibrations_per_cm": [3002], "bonded_neighbours_Å": {"Si159": "N134 1.66, Cl160 2.05, Cl161 2.05, Cl162 2.05", "Cl161": "Si159 2.05"}, "bader_charges_e": {"Si159": 3.08, "Cl161": -0.78}, "gap_eV": {"r²SCAN+rVV10": 3.91, "HSE06-D3(BJ)": 4.47}, "band_edges_from_the_vacuum_eV": {"r²SCAN+rVV10": {"highest_filled": -4.88, "lowest_empty": -0.97}, "HSE06-D3(BJ)": {"highest_filled": -5.48, "lowest_empty": -1.0}}, "dipole_e_Å": 0.24}, {"state": "the arriving gas", "is": "a molecule of N₂H₄", "lengths_Å": {"N163–H165": 1.02}, "stiff_vibrations_per_cm": [1305, 1338, 1673, 1686, 3441, 3453, 3547, 3556], "bonded_neighbours_Å": {"N163": "H166 1.01, H165 1.02, N164 1.43", "H165": "N163 1.02"}, "bader_charges_e": {"N163": -0.69, "H165": 0.33}, "homo_lumo_gap_eV": {"r²SCAN+rVV10": 5.77, "HSE06-D3(BJ)": 6.32}}, {"state": "the adsorbed complex", "is": "a minimum off the path, the lowest that was found with the gas whole, which may lie at another site", "energy_eV": -0.69, "lengths_Å": {"N163–H165": 1.03, "N163–Si159": 1.99, "H166–N150": 1.94}, "bonded_neighbours_Å": {"N150": "H153 1.01, H156 1.02, Si91 1.74", "Si159": "N134 1.70, N163 1.99, Cl160 2.12, Cl162 2.14, Cl161 2.17", "N163": "H165 1.03, H166 1.05, N164 1.45, Si159 1.99", "H165": "N163 1.03", "H166": "N163 1.05"}, "bader_charges_e": {"N150": -1.57, "Si159": 3.06, "N163": -0.97, "H165": 0.42, "H166": 0.46, "sum over the atoms from the gas": -0.01}, "gap_eV": {"r²SCAN+rVV10": 4.04, "HSE06-D3(BJ)": 4.63}, "dipole_e_Å": 0.0}, {"state": "the path's start", "is": "a minimum", "energy_eV": -0.52, "lengths_Å": {"Si159–N163": 1.98, "N163–H165": 1.04, "Si159–Cl161": 2.13, "H165–Cl161": 3.78}}, {"state": "saddle 1", "is": "a saddle", "energy_eV": 0.02, "lengths_Å": {"Si159–N163": 1.86, "N163–H165": 1.05, "Si159–Cl161": 2.87, "H165–Cl161": 3.7}, "angles_deg": {"H165–N163–Si159": 110, "Cl161–Si159–N163": 70}, "imaginary_wavenumber_per_cm": 125, "bonded_neighbours_Å": {"Si159": "N134 1.65, N163 1.86, Cl162 2.04, Cl160 2.11", "Cl161": "none", "N163": "H166 1.03, H165 1.05, N164 1.45, Si159 1.86", "H165": "N163 1.05"}, "bader_charges_e": {"Si159": 3.07, "Cl161": -0.76, "N163": -1.08, "H165": 0.48}, "gap_eV": {"r²SCAN+rVV10": 3.79, "HSE06-D3(BJ)": 4.44}, "dipole_e_Å": 0.21}, {"state": "intermediate 1", "is": "a minimum", "energy_eV": -0.18, "lengths_Å": {"Si159–N163": 1.81, "N163–H165": 1.03, "Si159–Cl161": 3.76, "H165–Cl161": 3.46}}, {"state": "intermediate 2", "is": "a minimum", "energy_eV": -0.29, "lengths_Å": {"Si159–N163": 1.8, "N163–H165": 1.1, "Si159–Cl161": 4.6, "H165–Cl161": 3.12}}, {"state": "saddle 2", "is": "a saddle", "energy_eV": -0.26, "lengths_Å": {"Si159–N163": 1.78, "N163–H165": 1.23, "Si159–Cl161": 4.59, "H165–Cl161": 3.1}, "angles_deg": {"H165–N163–Si159": 118, "Cl161–Si159–N163": 23}, "imaginary_wavenumber_per_cm": 683, "bonded_neighbours_Å": {"Si159": "N134 1.66, N163 1.78, Cl160 2.03, Cl162 2.06", "Cl161": "none", "N163": "H166 1.04, H165 1.23, N164 1.46, Si159 1.78", "H165": "N163 1.23"}, "bader_charges_e": {"Si159": 3.12, "Cl161": -0.79, "N163": -1.18, "H165": 0.52}, "gap_eV": {"r²SCAN+rVV10": 4.14, "HSE06-D3(BJ)": 4.71}, "dipole_e_Å": 0.05}, {"state": "the path's end", "is": "a minimum", "energy_eV": -0.87, "lengths_Å": {"Si159–N163": 1.7, "N163–H165": 3.35, "Si159–Cl161": 4.74, "H165–Cl161": 3.2}, "stiff_vibrations_per_cm": [1329, 1421, 1683, 2986, 3251, 3322, 3454, 3529], "bonded_neighbours_Å": {"Si159": "N134 1.68, N163 1.70, Cl162 2.06, Cl160 2.07", "Cl161": "none", "N163": "H166 1.02, N164 1.43, Si159 1.70", "H165": "N143 1.04"}, "bader_charges_e": {"Si159": 3.13, "Cl161": -0.78, "N163": -1.25, "H165": 0.47}, "gap_eV": {"r²SCAN+rVV10": 4.32, "HSE06-D3(BJ)": 4.92}, "dipole_e_Å": -0.33, "other_bonds_since_the_reactants": "N143–H165 formed"}, {"state": "the surface after the step", "is": "a minimum", "lengths_Å": {"Si159–N163": 1.7}, "stiff_vibrations_per_cm": [1316, 1412, 1678, 3193, 3458, 3473, 3543], "bonded_neighbours_Å": {"Si159": "N134 1.67, N163 1.70, Cl162 2.06, Cl160 2.07", "N163": "H166 1.01, N164 1.42, Si159 1.70"}, "bader_charges_e": {"Si159": 3.13, "N163": -1.2}, "gap_eV": {"r²SCAN+rVV10": 3.84, "HSE06-D3(BJ)": 4.35}, "band_edges_from_the_vacuum_eV": {"r²SCAN+rVV10": {"highest_filled": -4.75, "lowest_empty": -0.9}, "HSE06-D3(BJ)": {"highest_filled": -5.35, "lowest_empty": -1.0}}, "dipole_e_Å": 0.35}, {"state": "the leaving gas", "is": "a molecule of HCl", "lengths_Å": {"H165–Cl161": 1.28}, "stiff_vibrations_per_cm": [2972], "bonded_neighbours_Å": {"Cl161": "H165 1.28", "H165": "Cl161 1.28"}, "bader_charges_e": {"Cl161": -0.29, "H165": 0.29}, "homo_lumo_gap_eV": {"r²SCAN+rVV10": 7.77, "HSE06-D3(BJ)": 8.29}}]}, "structures": {"about": "Positions in Å of the reacting groups and the atoms that hold them, with the vacuum along +z. The slab is periodic in its plane, so two bonded atoms may be printed a cell apart. The minima and saddles are r²SCAN+rVV10's.", "the path's start": "N134 1.94 8.83 14.38; N143 -2.16 8.65 14.47; Si159 1.83 8.86 16.08; Cl160 2.81 7.27 17.10; Cl161 0.49 10.23 17.02; Cl162 3.52 10.18 16.49; N163 0.28 7.64 16.02; N164 -0.35 7.16 17.23; H165 0.52 6.78 15.49; H166 -0.49 8.05 15.46; H167 -0.62 8.01 17.74; H168 0.41 6.76 17.78", "saddle 1": "N134 2.00 8.84 14.35; N143 -2.30 8.70 14.44; Si159 2.11 8.76 16.00; Cl160 3.61 7.37 16.48; Cl161 -0.32 10.23 16.50; Cl162 2.81 10.33 17.09; N163 0.76 7.60 16.55; N164 0.68 7.22 17.94; H165 0.77 6.74 15.95; H166 -0.11 8.12 16.34; H167 0.41 8.08 18.43; H168 1.63 7.00 18.22", "saddle 2": "N134 1.98 8.86 14.36; N143 -2.18 8.54 14.54; Si159 1.49 8.99 15.94; Cl160 1.86 7.28 16.98; Cl161 -2.40 11.43 15.93; Cl162 2.34 10.56 16.96; N163 -0.26 9.29 16.05; N164 -0.92 8.96 17.31; H165 -0.98 8.77 15.20; H166 -0.49 10.28 15.84; H167 -1.70 9.63 17.33; H168 -0.30 9.26 18.06", "the path's end": "N134 1.89 8.88 14.42; N143 -1.96 8.51 14.42; Si159 1.92 9.21 16.07; Cl160 1.65 7.39 17.03; Cl161 -2.43 11.07 15.84; Cl162 3.75 9.88 16.72; N163 0.76 10.37 16.50; N164 0.75 10.80 17.86; H165 -1.00 8.79 14.12; H166 -0.17 10.39 16.06; H167 -0.04 10.37 18.33; H168 0.57 11.80 17.87"}, "notes_on_the_results": {"doubts": ["By the path's end, N143–H165 formed too. The equation doesn't show that, and the energies include it."]}, "run_times": ["search for the lowest product with the learned potential PET-MAD and D3(BJ), 2 runs (164 to 168 atoms): 559 to 909 s each on 16 vCPUs (AMD EPYC).", "first guesses at the step's saddles with the learned potential PET-MAD and D3(BJ), 2 runs (164 to 168 atoms): 548 to 779 s each on 16 vCPUs (Intel Xeon).", "relaxations with a learned potential, and not DFT, 3 runs (162 to 168 atoms): 29 to 43 s each on one shared H100.", "checks of the proposed structures with the learned potential PET-MAD and D3(BJ), 3 runs (164 to 168 atoms): 32 to 268 s each on 8 vCPUs (AMD EPYC, Intel Xeon).", "r²SCAN+rVV10 relaxation in our DFT code, with the learned potential PET-MAD choosing the steps, 15 runs (159 to 168 atoms): 33 to 99 s each on 16 vCPUs (AMD EPYC).", "r²SCAN+rVV10 single point in our DFT code, with a search for lower electronic states, 21 runs (159 to 168 atoms): 46 to 206 s each on 16 vCPUs (AMD EPYC, Intel Xeon).", "r²SCAN+rVV10 relaxation of a molecule in our DFT code, with the learned potential PET-MAD choosing the steps, 3 runs (2 to 6 atoms): 12 to 44 s each on 8 vCPUs (AMD EPYC, Intel Xeon).", "r²SCAN+rVV10 single point of a molecule in our DFT code, with a search for lower electronic states, 3 runs (2 to 6 atoms): 12 to 17 s each on 8 vCPUs (AMD EPYC).", "search for the step's paths with the learned potential PET-MAD and D3(BJ) (168 atoms): 9,554 s on 16 vCPUs (Intel Xeon).", "searches for saddles and their ends with a learned potential, and not DFT, 3 runs (168 atoms): 40 to 341 s each on one shared H100.", "turning groups about their bonds, with no energies: 3 s on 4 vCPUs (Intel Xeon).", "r²SCAN+rVV10 search for saddles and their ends in our DFT code, with the learned potential PET-MAD choosing the steps (168 atoms): 3,336 s on 16 vCPUs (Intel Xeon).", "rev-vdW-DF2 single point in our DFT code, with a search for lower electronic states, 2 runs (162 to 166 atoms): 51 to 54 s each on 16 vCPUs (AMD EPYC).", "RPBE single point in our DFT code, with a search for lower electronic states, 2 runs (162 to 166 atoms): 28 to 29 s each on 16 vCPUs (AMD EPYC).", "HSE06-D3(BJ) single point in our DFT code, with a search for lower electronic states (166 atoms): 21 s on one H100.", "ωB97M-V single point in our DFT code, with a search for lower electronic states (166 atoms): 47 s on one H100.", "rev-vdW-DF2 single point of a molecule in our DFT code, with a search for lower electronic states, 2 runs (2 to 6 atoms): 9 to 25 s each on 8 vCPUs (AMD EPYC, Intel Xeon).", "RPBE single point of a molecule in our DFT code, with a search for lower electronic states, 2 runs (2 to 6 atoms): 5 to 6 s each on 8 vCPUs (AMD EPYC).", "HSE06-D3(BJ) single point of a molecule in our DFT code, with a search for lower electronic states, 2 runs (2 to 6 atoms): 11 to 26 s each on 8 vCPUs (AMD EPYC, Intel Xeon).", "ωB97M-V single point of a molecule in our DFT code, with a search for lower electronic states, 2 runs (2 to 6 atoms): 32 to 75 s each on 8 vCPUs (AMD EPYC, Intel Xeon).", "HSE06-D3(BJ) single point in our DFT code, with a search for lower electronic states (162 atoms): 16 s on one H200.", "ωB97M-V single point in our DFT code, with a search for lower electronic states (162 atoms): 24 s on one H200.", "rev-vdW-DF2 single points on 5 structures in our DFT code, with a search for lower electronic states (168 atoms): 243 s on 16 vCPUs (Intel Xeon 6975P-C).", "RPBE single points on 5 structures in our DFT code, with a search for lower electronic states (168 atoms): 128 s on 16 vCPUs (AMD EPYC).", "HSE06-D3(BJ) single points on 5 structures in our DFT code, with a search for lower electronic states (168 atoms): 70 s on one H100.", "ωB97M-V single points on 5 structures in our DFT code, with a search for lower electronic states (168 atoms): 4,061 s on 16 vCPUs (Intel Xeon).", "r²SCAN+rVV10 force constants by finite differences in our DFT code, 6 runs (162 to 168 atoms): 217 to 1,067 s each on 16 vCPUs (AMD EPYC, Intel Xeon).", "r²SCAN+rVV10 force constants by finite differences in our DFT code, 2 runs (2 to 6 atoms): 21 to 61 s each on 8 vCPUs (AMD EPYC).", "single points of a molecule or a capped cluster in HSE06-D3(BJ), ωB97M-V, r²SCAN+rVV10, in a triple-zeta basis, in our DFT code, 8 runs (2 to 20 atoms): 5 to 39 s each on 8 vCPUs (AMD EPYC, AMD EPYC 9755, Intel Xeon).", "CCSD(T) of a molecule or a capped cluster in a triple-zeta basis, with MP2 in a quadruple-zeta one, in our DFT code, 6 runs (14 to 20 atoms): 92 to 270 s each on 16 vCPUs (AMD EPYC, Intel Xeon).", "CCSD(T) of a molecule or a capped cluster in a triple-zeta basis, with MP2 in a quadruple-zeta one, in our DFT code, 2 runs (2 to 6 atoms): 5 to 15 s each on 8 vCPUs (AMD EPYC, Intel Xeon)."]}